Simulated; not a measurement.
{"formula": "TiPt14Cu", "space_group": "P4/mmm", "property": "electric field gradients and quadrupole couplings", "method": {"name": "r²SCAN", "program": "dft", "known_error": "In our tests on 74 crystals, 83 quadrupole couplings of various elements lay typically 10% from the measured ones, and within 25% four times in five, though small ones can be far off."}, "notes": ["Spin–orbit coupling is left out, which can move the gradients at and beside Pt. In our tests it moved some heavy elements' by next to nothing, and Bi's in Bi₂Se₃ by over half."], "caution": "Some of these results are doubtful; see the notes after them.", "structure": {"cell": {"a": 5.53, "c": 7.858}, "sites": [["Ti", "1a", 0, 0, 0], ["Pt", "1b", 0, 0, 0.5], ["Pt", "1d", 0.5, 0.5, 0.5], ["Pt", "2e", 0, 0.5, 0.5], ["Pt", "2f", 0, 0.5, 0], ["Pt", "8r", 0.2493, 0.2493, 0.242], ["Cu", "1c", 0.5, 0.5, 0]], "relaxed_in": "r²SCAN", "starting_structure": "a calculated one from the Alexandria database"}, "values": {"sites": null}, "ground_state": {"method": "r²SCAN", "program": "dft", "energy_above_hull_meV_per_atom": 37, "magnetic_order": "none"}, "notes_on_the_results": {"notes": ["The gradients are for atoms at rest. Vzz is the tensor's principal value of largest size, in 10²¹ V/m², and η its asymmetry. A site's number counts its element's sites in the structure's order. None is given as a value, since a gradient at Pt didn't settle.", "The gradient at Pt1 didn't settle, since its Vzz of about +0.87 changes by 0.36 on a coarser mesh of k-points.", "At Pt2, Vzz = −3.93 along c and η = 0. A coarser mesh of k-points changes it by 7%.", "At Pt3, Vzz = +2.89 along c and η = 0.96. A coarser mesh of k-points changes it by 16%.", "At Pt4, Vzz = +10.8 at right angles to c (towards a neighbouring Ti) and η = 0.40.", "At Pt5, Vzz = +3.08 at 14° to its shortest bond (to Ti) and η = 0.17. A coarser mesh of k-points changes it by 8%.", "By Löwdin's projections, Pt2's d orbitals hold 9.04 electrons, and dxy + dx²−y² − (dxz + dyz)/2 − dz² is −0.12, with z along the axis of Vzz; Pt4's d orbitals hold 8.94 electrons, and dxy + dx²−y² − (dxz + dyz)/2 − dz² is +0.04, with z along the axis of Vzz; Pt5's d orbitals hold 8.96 electrons, and dxy + dx²−y² − (dxz + dyz)/2 − dz² is +0.01, with z along the axis of Vzz. These counts move charge from anions to cations, so they compare only between sites with like neighbours, and to about 0.03 electron. A positive imbalance makes Vzz more positive, but uneven p orbitals, which aren't counted, often outweigh it.", "Vzz at other sites: Ti −1.23, Cu +1.27.", "At another element's site that isn't called unsure, a coarser mesh of k-points may change the gradient by up to a quarter, or by 0.04 × 10²¹ V/m² where it is small."]}, "run_times": {"this_property": ["r²SCAN single point with electric field gradients (16 atoms, 768 k-points, 800 eV cutoff): 40 s on 16 vCPUs (AMD EPYC).", "r²SCAN single point with electric field gradients (16 atoms, 392 k-points, 800 eV cutoff): 1.9 min on 4 vCPUs (Intel Xeon).", "r²SCAN single point (16 atoms, 864 k-points): 53 s on 16 vCPUs (Intel Xeon).", "Together these used 32 vCPU-minutes."]}}